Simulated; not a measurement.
{"subject": "Diffusion of one C adatom on monolayer 1T-PtSe₂", "series": ["Adatoms on monolayer 1T-PtSe₂, in which the adatom changes", "C adatoms on free-standing monolayers, in which the monolayer changes"], "substrate": "The cell has Pt₁₆Se₃₂ and one adatom, in 14.74 × 14.74 Å at 60°, and is 18.2 Å high. The sheet is free-standing, with no atom held, and its unstrained r²SCAN+rVV10 lattice constant is 3.684 Å. The clean slab was relaxed in each semilocal method, also from one random shake, which found nothing lower by over 0.02 eV.", "method": {"r²SCAN+rVV10": "Plane-wave PAW in the DFT code, with a cutoff of 570 eV (the middle of a smooth one), 2 × 2 k-points centred on Γ, Gaussian smearing of 0.01 eV extrapolated to zero, and a dipole correction. Spin is collinear, with a free moment. Each site and saddle is converged to 0.03 eV/Å on DFT's own forces, and each saddle's DFT curvature along its path is negative or nearly zero, unless a doubt says otherwise. Forces had an SCF tolerance of 1e-6 eV an atom, which is looser than the default. Each energy had the default, and the program's search for lower electronic states. Its search took in a site that another search had found, and that proved lower in this method.", "rev-vdW-DF2": "Converged in the same way at its own lattice constant (+0.9%), with a cutoff of 420 eV. It had a search of its own, from r²SCAN+rVV10's paths. Its search took in a site that another search had found, and that proved lower in this method.", "PBEsol": "Converged in the same way at its own lattice constant (+0.4%), with a cutoff of 420 eV. r²SCAN+rVV10's points didn't give its barriers, so it had a search of its own, from those paths.", "HSE06+D3(BJ)": "Single points on r²SCAN+rVV10's structures, at 420 eV, with the search for lower electronic states. D3 has its published weights, under which its coefficients can jump along a path, so the barriers are HSE06's without it. Only each route's highest saddle was repeated.", "search": "The learned potential PET-MAD-S v1.6.0 and then PET-OMat-S v1.0.0, corrected to this case's 90 r²SCAN+rVV10 points, proposed the structures. From 8 unlike places it found 5 sites and traced 12 paths between sites. Exchange with the surface's atoms isn't covered. Every energy here is DFT's, but which sites a saddle joins, and the stability of each point in other directions, rest on that corrected potential.", "left_out": "The energies have no zero-point or thermal part, and no spin–orbit coupling. The cell is neutral, and the surface has no defects but those named."}, "known_errors": ["Against 87 measured barriers on flat faces, mostly of metals, r²SCAN+rVV10's median error is 26% (0.08 eV), more often too high than too low, which misses our mark of 20%. Between cases that share an adatom or a substrate and differ by over 0.1 eV, it has the right order in 169 of 186 pairs, with a mean error of 47% of the mean difference. The measurements have errors too, and those of different laboratories sometimes differ severalfold. Only 9 of them aren't on metals (Ge(001), Si(001), TiO2(110), graphene), and there the median error is 31% (0.09 eV), or 26% in PBEsol.", "Against 26 measured adsorption energies of metal atoms, nearly all on metals, r²SCAN+rVV10's median error is 26% (0.53 eV; always guessing the measured median gives 15%), and it binds too strongly in 21. That misses our mark of 10%.", "A harder search from other starts, begun on another potential, was made for 10 random cases of this sort. It changed 1 of 8 barriers by over 0.03 eV (+0.03 eV), and 1 more had a value in only one of the searches. Rearranged structures are only met by chance, and it met one over 0.1 eV below the usual search's lowest in none of those cases. In one its lowest site was 0.4 eV (15%) higher.", "In 5 random cases on sheets, a wider cell changed barriers by a mean of 0.01 eV (2% of their mean size) and at most 0.02 eV, and adsorption energies by a mean of 0.03 eV (1% of their mean size) and at most 0.08 eV. In 1 case the larger cell gave no barrier."], "meanings": "An adsorption energy is from the clean slab and the free atom, and is negative where the atom binds. A barrier for hopping is the highest saddle on the lowest route that was found from the adatom's lowest site to a copy of it, less that site's energy. A structure counts as rearranged, and not as a site, if an atom of the slab has left its place, or if the adatom lies over 2 Å below where it would touch the slab from above (by covalent radii).", "doubts": ["Some of these results are doubtful; see the notes after them."], "energies_eV": {"barrier for hopping, in the easiest direction": {"r²SCAN+rVV10": 1.678, "rev-vdW-DF2": 1.67, "PBEsol": 1.708, "HSE06": 1.764}, "adsorption energy": {"r²SCAN+rVV10": -3.262, "rev-vdW-DF2": -3.612, "PBEsol": -4.087, "HSE06+D3(BJ)": -3.269}, "adsorption energy in the rearranged structure": {"r²SCAN+rVV10": -4.412}}, "agreement_between_methods": ["The barrier for hopping spans 0.094 eV among these 4 methods, or 6% of their mean size.", "The adsorption energy spans 0.825 eV among these 4 methods, or 23% of their mean size.", "They agree on the sign of each energy that more than one of them gives."], "routes_in_r²SCAN+rVV10": {"barrier for hopping, in the easiest direction": "Routes of this height span the whole plane. On the corrected potential one of them has 3 moves, of 1.3, 1.4 and 1.4 Å, and advances by (1.8, 3.2) Å."}, "sites_and_saddles_in_r²SCAN+rVV10": {"lowest site": {"nearest_neighbours_A": "1 Se at 1.80, 1 Pt at 1.97", "height_over_the_clean_slab's_outermost_atom_A": 0.13, "most_displaced_atom_of_the_slab": "Se, by 0.81 Å", "adatom's_Hirshfeld_moment_muB": 0.0, "highest_filled_and_lowest_empty_level_at_the_sampled_k_points_from_the_vacuum_eV": {"r²SCAN+rVV10": [-5.56, -4.57], "HSE06+D3(BJ)": [-5.8, -4.3]}, "atoms_around_the_adatom_A": "C 0.00 0.00 0.00; Se -1.76 0.05 0.34; Pt 0.85 -1.14 -1.36; Pt -1.14 2.02 -1.29; Se 2.76 -0.12 -0.16; Se 0.71 0.98 -2.69; Se 0.78 3.08 -0.06; Se 0.80 -3.31 -0.10; Se -1.11 -2.12 -2.59; Pt -3.07 -1.18 -1.35; Pt 2.60 2.03 -1.44; Se -2.96 0.95 -2.67"}, "saddle of the hop": {"energy_over_the_lowest_site_eV": 1.678, "place": "0.7 Å from the site above a chalcogen of the lower plane", "nearest_neighbours_A": "1 Se at 1.93, 1 Se at 1.98", "height_over_the_clean_slab's_outermost_atom_A": 1.06, "most_displaced_atom_of_the_slab": "Se, by 0.36 Å", "adatom's_Bader_charge_e": -0.41, "adatom's_Hirshfeld_moment_muB": 0.88, "cell's_moment_muB": 2.0, "highest_filled_and_lowest_empty_level_at_the_sampled_k_points_from_the_vacuum_eV": {"r²SCAN+rVV10": [-5.03, -4.83], "HSE06+D3(BJ)": [-5.26, -4.67]}, "adatom's_rough_share_of_the_motion_along_the_path": 0.71, "atoms_around_the_adatom_A": "C 0.00 0.00 0.00; Se -1.74 -0.27 -0.78; Se 1.80 -0.23 -0.81; Pt -0.11 -1.44 -2.30; Se -0.09 2.92 -0.99; Pt 1.74 1.81 -2.30; Pt -1.93 1.79 -2.27; Se -0.10 0.72 -3.60; Se -0.12 -3.59 -1.04"}, "other site 1": {"energy_over_the_lowest_site_eV": 0.175, "nearest_neighbours_A": "1 Se at 1.85, 1 Se at 1.86, 1 Pt at 1.96", "height_over_the_clean_slab's_outermost_atom_A": 0.25, "most_displaced_atom_of_the_slab": "Se, by 0.81 Å", "adatom's_Bader_charge_e": -0.58, "adatom's_Hirshfeld_moment_muB": 0.47, "highest_filled_and_lowest_empty_level_at_the_sampled_k_points_from_the_vacuum_eV": {"r²SCAN+rVV10": [-5.08, -4.7]}, "atoms_around_the_adatom_A": "C 0.00 0.00 0.00; Se 1.71 0.66 0.22; Se -1.76 0.53 0.30; Pt -0.68 -0.86 -1.62; Se -0.64 -2.99 -0.34; Se -0.44 1.39 -2.77; Pt 1.42 2.52 -1.46; Se 1.31 -1.72 -2.75; Pt 3.17 -0.69 -1.38; Pt -2.22 2.47 -1.40; Se -0.40 3.64 -0.16"}, "other site 2": {"energy_over_the_lowest_site_eV": 1.442, "place": "the site above a chalcogen of the lower plane", "nearest_neighbours_A": "2 Se at 1.97, 1 Se at 1.98", "height_over_the_clean_slab's_outermost_atom_A": 0.92, "most_displaced_atom_of_the_slab": "Se, by 0.42 Å", "adatom's_Bader_charge_e": -0.52, "adatom's_Hirshfeld_moment_muB": 0.62, "cell's_moment_muB": 1.0, "atoms_around_the_adatom_A": "C 0.00 0.00 0.00; Se 1.63 -0.93 -0.59; Se 0.01 1.88 -0.59; Se -1.63 -0.94 -0.61; Pt -1.85 1.07 -2.13; Pt 0.01 -2.14 -2.13; Pt 1.86 1.07 -2.13; Se 0.01 0.00 -3.45"}, "rearranged structure": {"energy_over_the_lowest_site_eV": -1.15, "place": "beneath the surface", "nearest_neighbours_A": "1 Se at 1.81, 2 Pt at 2.04", "height_over_the_clean_slab's_outermost_atom_A": -0.53, "most_displaced_atom_of_the_slab": "Se, by 1.12 Å, with its neighbours 1 C at 1.81, 1 Pt at 2.62 Å", "adatom's_Bader_charge_e": -0.44, "adatom's_Hirshfeld_moment_muB": 0.0, "highest_filled_and_lowest_empty_level_at_the_sampled_k_points_from_the_vacuum_eV": {"r²SCAN+rVV10": [-5.71, -4.59]}, "atoms_around_the_adatom_A": "C 0.00 0.00 0.00; Se 0.00 1.07 1.46; Pt -1.72 -0.66 -0.89; Pt 1.72 -0.66 -0.89; Pt 0.00 2.64 -0.64; Se 0.00 -1.80 -2.31; Se -1.77 1.55 -2.07; Se 1.77 1.55 -2.07; Se 1.80 -2.78 0.44; Se -1.80 -2.78 0.44; Se -3.57 0.39 0.51; Se 3.57 0.39 0.51; Pt 0.00 -3.87 -0.90"}}, "in_the_other_searches": {"rev-vdW-DF2": {"lowest site": {"nearest_neighbours_A": "1 Se at 1.81, 1 Pt at 1.98", "size_of_the_adatom's_moment_muB": 0.0}, "saddle of the easiest hop": {"place": "0.3 Å from the site above a chalcogen of the lower plane", "nearest_neighbours_A": "2 Se at 1.97", "size_of_the_adatom's_moment_muB": 0.53}}, "PBEsol": {"lowest site": {"nearest_neighbours_A": "1 Se at 1.81, 1 Pt at 1.98", "size_of_the_adatom's_moment_muB": 0.0}, "saddle of the easiest hop": {"place": "0.3 Å from the site above a chalcogen of the lower plane", "nearest_neighbours_A": "2 Se at 1.97", "size_of_the_adatom's_moment_muB": 0.47}}}, "clean_surface": {"band_edges_on_a_Γ_centred_3x3_mesh_from_the_vacuum_eV": {"r²SCAN+rVV10": [-5.95, -4.36], "HSE06+D3(BJ)": [-6.08, -4.12]}, "the_same_at_the_k_points_of_the_adatom's_runs,_which_can_miss_the_edges": {"r²SCAN+rVV10": [-5.95, -4.35], "HSE06+D3(BJ)": [-6.08, -4.12]}}, "free_atom": {"moment_muB": {"r²SCAN+rVV10": 2.0, "rev-vdW-DF2": 2.0, "PBEsol": 2.0, "HSE06+D3(BJ)": 2.0}}, "notes_on_the_results": {"doubts": ["The search met a structure in which the atom has gone beneath the surface, or displaced or reacted with its atoms, and which is 1.15 eV lower in r²SCAN+rVV10, 1.07 eV lower in rev-vdW-DF2 and 1.02 eV lower in PBEsol. So any barriers are those of a metastable adatom, and the barrier to that structure, which wasn't calculated, may be lower.", "In r²SCAN+rVV10, rev-vdW-DF2 and PBEsol a path between sites that is lower than the hop leads down into a rearranged structure, on the corrected potential. It wasn't counted as a hop, so the atom may well sink or react before it hops, and no rates are given.", "For the other site 1, the program warned in r²SCAN+rVV10 of cancelled moments.", "In r²SCAN+rVV10 the other site 2 has partly filled or nearly touching levels, so the energy and moment there may depend on the cell and the k-mesh, and no polaron was sought.", "In r²SCAN+rVV10 and HSE06+D3(BJ) the spin differs between a site and its saddle. The barrier assumes that it changes freely, and a crossing of the two states elsewhere on the path could lie higher."]}, "run_times": ["r²SCAN+rVV10 scan of a sheet's lattice constant in the DFT code (3 atoms): 21 s on 8 vCPUs (AMD EPYC).", "r²SCAN+rVV10 relaxation of a clean slab (48 atoms): 189 s on 16 vCPUs (AMD EPYC).", "search for sites and paths on the learned potential PET-MAD-S v1.6.0 (49 atoms): 151 s on 8 vCPUs (Intel Xeon).", "r²SCAN+rVV10 single points that steer the search in the DFT code, 10 runs (49 atoms): 226 to 971 s each on 16 vCPUs (AMD EPYC, AMD EPYC 9755, Intel Xeon, Intel Xeon Platinum 8488C).", "search for sites and paths on the learned potential PET-OMat-S v1.0.0, corrected to the DFT points so far, 21 runs (49 atoms): 214 to 2,152 s each on 8 vCPUs (AMD EPYC, Intel Xeon).", "r²SCAN+rVV10 points that settle a minimum, and its search for lower states, in the DFT code, 3 runs (49 atoms): 429 to 839 s each on 16 vCPUs (AMD EPYC, Intel Xeon).", "r²SCAN+rVV10 points that settle a saddle, and its search for lower states, in the DFT code, 7 runs (49 atoms): 304 to 4,063 s each on 16 vCPUs (AMD EPYC, Intel Xeon).", "r²SCAN+rVV10 single point of a clean slab, with the search for lower states, in the DFT code (48 atoms): 529 s on 16 vCPUs (Intel Xeon).", "r²SCAN+rVV10 states of a free atom in the DFT code (1 atoms): 98 s on 8 vCPUs (Intel Xeon).", "r²SCAN+rVV10 single point of a clean slab, for its band edges, in the DFT code (48 atoms): 19 s on 32 vCPUs (Intel Xeon).", "r²SCAN+rVV10 single points for the adatom's vibrations in the DFT code, 2 runs (49 atoms): 521 to 997 s each on 16 vCPUs (AMD EPYC, Intel Xeon).", "rev-vdW-DF2 scan of a sheet's lattice constant in the DFT code (3 atoms): 20 s on 8 vCPUs (AMD EPYC).", "rev-vdW-DF2 relaxation of a clean slab, 2 runs (48 atoms): 35 to 145 s each on 16 vCPUs (Intel Xeon, Intel Xeon Platinum 8488C).", "rev-vdW-DF2 single point of a clean slab, with the search for lower states, in the DFT code (48 atoms): 95 s on 16 vCPUs (Intel Xeon).", "rev-vdW-DF2 states of a free atom in the DFT code (1 atoms): 68 s on 8 vCPUs (AMD EPYC).", "rev-vdW-DF2 points that settle a minimum, and its search for lower states, in the DFT code, 3 runs (49 atoms): 228 to 557 s each on 16 vCPUs (AMD EPYC).", "rev-vdW-DF2 points that settle a saddle, and its search for lower states, in the DFT code, 3 runs (49 atoms): 450 to 3,186 s each on 16 vCPUs (AMD EPYC, Intel Xeon).", "rev-vdW-DF2 single points that steer the search in the DFT code, 5 runs (49 atoms): 96 to 279 s each on 16 vCPUs (AMD EPYC, AMD EPYC 9755).", "PBEsol scan of a sheet's lattice constant in the DFT code (3 atoms): 13 s on 8 vCPUs (AMD EPYC).", "PBEsol relaxation of a clean slab, 2 runs (48 atoms): 21 to 378 s each on 16 vCPUs (AMD EPYC, Intel Xeon).", "PBEsol single point of a clean slab, with the search for lower states, in the DFT code (48 atoms): 104 s on 16 vCPUs (Intel Xeon).", "PBEsol states of a free atom in the DFT code (1 atoms): 39 s on 8 vCPUs (AMD EPYC).", "PBEsol points that settle a minimum, and its search for lower states, in the DFT code, 4 runs (49 atoms): 281 to 649 s each on 16 vCPUs (AMD EPYC, Intel Xeon).", "PBEsol points that settle a saddle, and its search for lower states, in the DFT code, 5 runs (49 atoms): 223 to 975 s each on 16 vCPUs (AMD EPYC, Intel Xeon).", "PBEsol single points that steer the search in the DFT code, 5 runs (49 atoms): 43 to 216 s each on 16 vCPUs (AMD EPYC, Intel Xeon).", "HSE06+D3(BJ) single point of a clean slab, with the search for lower states, in the DFT code (48 atoms): 36 s on one H100.", "HSE06+D3(BJ) states of a free atom in the DFT code (1 atoms): 35 s on 8 vCPUs (AMD EPYC 9755).", "HSE06+D3(BJ) single point of a clean slab, for its band edges, in the DFT code (48 atoms): 9 s on one H100.", "HSE06+D3(BJ) single points, with the search for lower states, in the DFT code, 2 runs (49 atoms): 103 to 107 s each on one H100.", "r²SCAN+rVV10 points that settle a minimum, and its search for lower states, in the DFT code (49 atoms): 43 s on one H100.", "rev-vdW-DF2 points that settle a minimum, and its search for lower states, in the DFT code, 2 runs (49 atoms): 55 to 67 s each on one H100.", "r²SCAN+rVV10 single points that steer the search in the DFT code (49 atoms): 27 s on one H100.", "r²SCAN+rVV10 single points for the adatom's vibrations in the DFT code, 2 runs (49 atoms): 23 to 28 s each on one H100.", "rev-vdW-DF2 single points that steer the search in the DFT code, 4 runs (49 atoms): 12 to 23 s each on one H100.", "PBEsol points that settle a minimum, and its search for lower states, in the DFT code, 2 runs (49 atoms): 28 to 58 s each on one H100.", "PBEsol single points that steer the search in the DFT code, 4 runs (49 atoms): 16 to 18 s each on one H100."]}